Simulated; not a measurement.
{"formula": "Ho", "space_group": "P6_3/mmc", "property": "relaxed structure and ground state", "method": {"name": "r²SCAN+D4", "program": "our DFT code", "in_general": "The crystal is relaxed with density functional theory in our DFT code, a plane-wave PAW code, using r²SCAN+D4, with spin. That is r²SCAN, a meta-GGA functional, with the D4 correction for dispersion forces. DFT starts from a learned potential's guess (PET-MAD or PET-OMat) where that lies near the starting structure, and from the starting structure too where the guess goes far. A few collinear magnetic orders are tried wherever a moment survives, and the relaxation keeps the starting symmetry unless such an order lowers it. All this is at 0 K, for perfectly ordered crystals, without zero-point energy, spin–orbit coupling or a Hubbard U. D4 adds an attraction between pairs of atoms, whose strength goes by their elements, their numbers of neighbours and their estimated charges, and a term for triples. For many elements the pairs' strength can change abruptly with the number of neighbours, which put steps of up to 40 meV per atom in the energies of their measured crystals as we scaled the cells. Such steps turned up with Be, Na, Mg, K, Ca, Cr, Mn, Fe, Co, Ni, Rb, Sr, Tc, Ru, Pd, In, Sn, Cs, Ba, Eu, Re, Os, Tl and Pb, though seldom with some of them. Smaller ones, of up to about 7 meV per atom, also turned up with some of the other elements, most often Mo and W.", "caveats": ["Holding 4f in the core leaves false steps in formation energy. Beyond La's own error against measurement, our sesquioxides in plain r²SCAN are bound too weakly by 0.4 eV for each Pr, 0.25 for Nd and 0.1 for Sm, and too strongly by up to 0.1 for Tb to Er and 0.2 for Tm.", "The steps are smaller in alloys. The energy above competing phases mostly cancels these steps. A frozen 4f shell overstates the lanthanides' contraction. In our r²SCAN tests against measured cells, insulators' volumes were typically 2% too large with Pr or Nd and 1 to 2% too small with Dy to Tm, against 0.5% too large with Y, La or Lu.", "Our PAW files hold the 4f electrons of Ho in the core, as those of a trivalent ion, so its 4f moments and levels are left out unless a method treats that shell by name."]}, "notes": ["Ho is calculated as trivalent, with its 4f electrons held in the core, so their moment and levels are left out. Its PAW file is pslibrary's, regenerated by Quantum ESPRESSO 7.5's atomic code with an added f projector that was set by agreement with VASP.", "Holding 4f in the core leaves false steps in formation energy. Beyond La's own error against measurement, our sesquioxides in plain r²SCAN are bound too weakly by 0.4 eV for each Pr, 0.25 for Nd and 0.1 for Sm, and too strongly by up to 0.1 for Tb to Er and 0.2 for Tm. Gd's and Lu's, with 4f in the valence, are 0.15 and 0.2 too weak on that scale. The steps are smaller in alloys. The energy above competing phases mostly cancels these steps. A frozen 4f shell overstates the lanthanides' contraction. In our r²SCAN tests against measured cells, insulators' volumes were typically 2% too large with Pr or Nd and 1 to 2% too small with Dy to Tm, against 0.5% too large with Y, La or Lu."], "values": {"volume_Å3_per_atom": 31.43, "density_g_per_cm3": 8.71, "formation_energy_eV_per_atom": 0.0, "band_gap_eV": 0.0, "magnetic_order_without_4f_moments": "ferromagnetic", "net_spin_moment_without_4f_moments_μB_per_formula_unit": 0.59, "largest_atomic_spin_moment_without_4f_moments_μB": 0.34}, "structure": {"cell": {"a": 3.567, "c": 5.704}, "sites": [["Ho", "2c", "1/3", "2/3", 0.25]], "relaxed_in": "r²SCAN+D4", "starting_structure": "a measured one from the Crystallography Open Database", "before_relaxation": {"space_group": "P6_3/mmc", "cell": {"a": 3.577, "c": 5.616}, "sites": [["Ho", "2c", "1/3", "2/3", 0.25]]}}, "measured": ["Measured at an unlisted temperature: a = 3.577 Å and c = 5.616 Å (Spedding et al., Acta Crystallographica, 1956; COD 9010994). The relaxed volume is 1.0% larger."], "notes_on_the_results": {"notes": ["Relaxed Ho: space group P6_3/mmc, 2 atoms in the primitive cell, 31.43 Å³ per atom, 8.71 g/cm³", "Neighbours: Ho has 12 Ho (6 at 3.52 and 6 at 3.57 Å) [anticuboctahedron].", "Formation energy: 0.000 eV per atom, from hcp Ho (space group P6_3/mmc, with weak ferromagnetic 5d moments in r²SCAN+D4).", "Magnetism: undecided, since the lowest states are too close to rank with confidence. One has opposed spins and no net moment, and the results here are for another, which is ferromagnetic, with a net moment of 0.59 μB per formula unit (μ₀M = 0.219 T). The moments within atomic spheres, whose radii are about 0.4 of each atom's shortest bond and so grow with it, are Ho 0.34 μB. DFT often gives a metal weak moments that the real one lacks, so these may not be real. Ho's 4f moment is left out, since its 4f electrons are held in the core.", "This is the lowest state found from seven collinear starts. On the structure relaxed from parallel spins, rougher runs with fewer k-points give the states these energies in meV per Ho, by the share of Ho–Ho pairs that are opposed: parallel, 0; half at 3.52 Å (0.2 μB on Ho), +4.1; no moments, +25. With each relaxed and with the full k-points, the best other state lies 3.2 meV per Ho higher.", "Band gap (r²SCAN+D4): none, so it is a metal. The density of states at the Fermi level, averaged over about 0.1 eV, is 0.85 per eV per atom. Its spin polarisation is 1%, in favour of the minority spin."]}, "run_times": {"this_calculation": ["Our DFT code, r²SCAN+D4 single point, 8 runs: from 2 s (2 atoms, 1,152 k-points, light settings) to 2.2 min (4 atoms, 576 k-points, spin-polarised, light settings) on 4 vCPUs, summing to 4.3 min.", "Our DFT code, r²SCAN+D4 relaxation, 2 runs (2 atoms, 1,764 k-points, spin-polarised, 4 steps): 23 to 29 s each on 4 vCPUs (AMD EPYC).", "Our DFT code, r²SCAN+D4 relaxation, 5 runs (spin-polarised): from 12 s (4 atoms, 432 k-points, 4 steps) to 74 s (4 atoms, 2,166 k-points, 4 steps) on 16 vCPUs, summing to 2.6 min.", "Our DFT code, r²SCAN+D4 single point with band energies (2 atoms, 4,332 k-points, bands at 259 k-points, spin-polarised): 48 s on 4 vCPUs (Intel Xeon).", "Together these used 66 vCPU-minutes."]}}